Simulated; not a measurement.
{"formula": "Tl2TbErSe4", "space_group": "P2/m", "property": "refractive index and optical absorption", "method": {"name": "r²SCAN+rVV10 by independent particles, moved to HSE06's gap, without excitons, local fields, phonons or spin–orbit coupling", "program": "our DFT code", "known_error": "We have no test with 4f electrons held in the core, and in our tests on 54 other crystals with direct gaps over 1.2 eV, it missed the refractive index measured below the gap by 3% on average."}, "notes": ["If p, d or f levels of Tl form a band edge, spin–orbit coupling mixes them, which can brighten a weak or forbidden transition, though not one that parity forbids, and can shrink the spread between polarisations. The 4f electrons of Tb and Er are held in the core, so every transition from or to them is missing, and the real crystal can absorb light below these onsets.", "The onsets share the error of HSE06's gap. In our tests on six semiconductors with 4f electrons in the core, HSE06's gap was narrower than the measured one, mostly an edge of absorption, by 0.35 eV on average and by up to 0.6.", "Coordinates of k are in the reciprocal axes of the conventional cell.", "The remaining notes are on the crystal's structure and ground state.", "Tb and Er are calculated as trivalent, with their 4f electrons held in the core, so those moments and levels are left out. Their PAW files are pslibrary's, regenerated with an added f projector that was set by agreement with VASP.", "The gap in r²SCAN+rVV10 is typically 20 to 30% too narrow, by our tests.", "With spin–orbit coupling a gap in r²SCAN+rVV10 is usually too narrow, so it needn't be nearer the real one than the gap without.", "The ground state's values with spin–orbit coupling are our DFT code's without it, plus the changes that VASP finds in r²SCAN, since our DFT code can't add it with our PAW files that hold 4f electrons in the core."], "caution": "Some of these results are doubtful; see the notes after them.", "values": {"refractive_index_at_long_wavelengths": 2.73, "electronic_permittivity": 7.46, "refractive_index_at_589_nm": 2.98, "refractive_index_at_589_nm_by_polarisation": {"along b": 2.93, "along a": 2.93, "perpendicular to the ab plane": 3.06}, "birefringence_at_long_wavelengths": 0.098, "birefringence_at_589_nm": 0.126, "abbe_number": null, "onset_of_direct_absorption_at_1_per_μm_eV": 2.91, "onset_above_band_gap_eV": 1.25, "onset_of_direct_absorption_at_10_per_μm_eV": 3.45, "direct_absorption_at_589_nm_per_μm": 0.0075, "efficiency_of_an_ideal_solar_cell_0.5_μm_thick_by_direct_absorption_percent": 3.5}, "structure": {"cell": {"a": 7.135, "b": 4.119, "c": 8.055, "beta": 107.17}, "sites": [["Tl", "1a", 0, 0, 0], ["Tl", "1e", 0.5, 0.5, 0], ["Tb", "1f", 0, 0.5, 0.5], ["Er", "1g", 0.5, 0, 0.5], ["Se", "2m", 0.2384, 0, 0.7061], ["Se", "2n", 0.2682, 0.5, 0.2954]], "relaxed_in": "r²SCAN+rVV10", "starting_structure": "a calculated one from the Alexandria database"}, "ground_state": {"method": "r²SCAN+rVV10", "program": "our DFT code", "energy_above_hull_meV_per_atom": 1, "magnetic_order_without_4f_moments": "none"}, "notes_on_the_results": {"notes": ["Every transition is moved up by 0.32 eV, which makes the least direct gap 1.81 eV, as in HSE06. The band gap in HSE06 is 1.66 eV, and without phonons nothing is absorbed between the two.", "The transition across r²SCAN+rVV10's least direct gap, at the zone-boundary point k = (0, 0, 0.5), is forbidden or nearly so: its Kane energy 2|p|²/m is under 0.01 eV. The first transition at that point whose mean Kane energy is 1 eV or more lies 0.83 eV higher.", "Direct absorption that is under 1 per μm, but can still matter in a thick piece, begins at the least direct gap of 1.81 eV.", "Some polarisation reaches 1 per μm at 2.88 eV, and at 2.96 eV all of them do, a spread of 0.09 eV. The first polarisation lies nearly perpendicular to the ab plane and the last along b, 90° apart.", "Up to 9 eV, the mean ε₂, smoothed by 0.1 eV, has peaks of 15 at 4.0 eV and 16 at 4.6 eV.", "Light of 589 nm lies above the direct gap, so the index there is the real part of a complex one, which we haven't tested and which can change fast with the wavelength. The mean index rises by 0.2279 from 656 to 486 nm, for an Abbe number of 8.7, which doesn't count, since the crystal absorbs at or near those wavelengths.", "Sunlight (AM1.5G) offers 23.6 mA/cm² above the band gap of 1.66 eV, of which a film 500 nm thick on a mirror, with no reflection at its front, absorbs 2.9 by direct transitions. With only the radiative loss of a perfect absorber with that gap, a film's efficiency would be 3.5%.", "Spin–orbit coupling, which is left out, narrows the least direct gap by an estimated 0.05 eV, and may move the onsets by as much.", "The remaining notes are on the crystal's structure and ground state.", "The ground state's band edges weren't searched for again with spin–orbit coupling, so its gap with that may be too wide."]}, "run_times": {"this_property": ["Our DFT code, HSE06 single point with band energies (8 atoms, 72 k-points, bands at 4 k-points): 86 s on 16 vCPUs (AMD EPYC).", "Our DFT code, r²SCAN+rVV10 single point with independent-particle optics (8 atoms, 72 k-points, 36-point k-mesh for the optics, 107 bands, k·p interpolation between the k-points): 2.7 min on 4 vCPUs (Intel Xeon).", "Our DFT code, r²SCAN+rVV10 single point with independent-particle optics (8 atoms, 72 k-points, 1 k-point for the optics, 23 empty bands): 61 s on 4 vCPUs (Intel Xeon).", "Together these used 38 vCPU-minutes."]}}